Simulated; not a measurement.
{"formula": "CrIrPd2", "space_group": "P4/mmm", "property": "altermagnetism and spin splitting", "method": {"name": "r²SCAN", "program": "dft", "known_error": "Its classing of a given order agreed with a second analysis for all 137 antiferromagnets in our tests, so it is as sure as the calculated order and structure."}, "notes": ["The values leave out spin–orbit coupling.", "The remaining notes are on the crystal's structure and ground state.", "r²SCAN puts the magnetic metals Cr, Fe and Co too low in energy beside many of their compounds, so one that has been made can seem unstable, most of all where that element is among its competing phases.", "r²SCAN can give a metal moments that are too large, or that the real one lacks, and can choose the wrong order."], "structure": {"cell": {"a": 3.848, "c": 3.887}, "sites": [["Cr", "1a", 0, 0, 0], ["Ir", "1c", 0.5, 0.5, 0], ["Pd", "2e", 0, 0.5, 0.5]], "relaxed_in": "r²SCAN", "starting_structure": "a guess, made by putting other elements into a known structure and scaling its cell"}, "values": {"is_altermagnet": false, "largest_spin_moment_within_a_sphere_μB": 3.17}, "ground_state": {"method": "r²SCAN", "program": "dft", "energy_above_hull_meV_per_atom": 152, "magnetic_order": "antiferromagnetic"}, "notes_on_the_results": {"notes": ["In the calculated order, spins are opposed in all of the Cr–Cr pairs at 3.85 Å and in all at 3.89 Å. The real crystal's pattern can be another.", "It isn't an altermagnet, since a translation takes one spin's atoms to the other's, which makes the two spins' bands the same at every k-point. None of the orders that were searched is one."]}}